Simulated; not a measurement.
{"formula": "Rb3Cr(OH)6", "space_group": "R-3c", "property": "electronic permittivity and Born charges", "method": {"name": "HSE06 perturbation theory, with the ions held, on the structure from r²SCAN+U (U = 1 eV on Cr), in its magnetic order", "program": "dft", "known_error": "In our tests of HSE06 on 15 magnetic insulators, beside four in which it gave no value or didn't finish, the electronic permittivity was typically 6% from the measured one, and no crystal's mean error was much over 10%, except in two compounds of Eu, whose values were 20 and 51% too high, but no tested crystal was molecular or hydrogen-bonded."}, "notes": ["The indices and the reflectance, at normal incidence, hold well below the gap and above the vibrations, and the polarisability is by Clausius and Mossotti's relation. A single permittivity is a mean over directions, and the single index and the reflectance follow from the mean electronic permittivity. The principal indices are listed lowest first, and the birefringence is their spread.", "Tensors have x along a and y in the plane of a and b, and a Born tensor is that of the atom at its site's listed position, with a row for each direction of the field.", "The structure's stability wasn't tested in HSE06.", "The remaining notes are on the crystal's structure and ground state.", "In our tests on oxides, the gap in r²SCAN with a U missed measured ones by 0.5 eV on average, and was about as often too wide as too narrow.", "r²SCAN+U can choose the wrong magnetic order, or give one to a crystal that really has none."], "caution": "The crystal's structure or ground state is in some doubt; see the notes after the results.", "values": {"electronic_permittivity": 2.51, "refractive_index": 1.58, "principal_refractive_indices": [1.572, 1.572, 1.606], "birefringence": 0.034, "reflectance_below_the_gap": 0.051, "electronic_polarisability_Å3_per_formula_unit": 16.2, "electronic_permittivity_tensor": [[2.47, 0, 0], [0, 2.47, 0], [0, 0, 2.58]], "born_charges_e": [{"site": "Rb", "mean": 1.25, "tensor": [[1.25, 0, 0], [0, 1.37, 0.2], [0, 0.19, 1.11]]}, {"site": "Cr", "mean": 2.65, "tensor": [[2.44, 0.03, 0], [-0.03, 2.44, 0], [0, 0, 3.08]]}, {"site": "O", "mean": -1.33, "tensor": [[-1.11, 0.19, -0.3], [0.19, -1.54, 0.31], [-0.36, 0.39, -1.33]]}, {"site": "H", "mean": 0.26, "tensor": [[0.21, 0.01, 0.16], [0, 0.31, 0], [0.21, -0.04, 0.26]]}]}, "structure": {"cell": {"a": 11.123, "c": 11.375}, "sites": [["Rb", "18e", 0.3731, 0, 0.25], ["Cr", "6b", 0, 0, 0], ["O", "36f", 0.0087, 0.1506, 0.3948], ["H", "36f", 0.0552, 0.1447, 0.3255]], "relaxed_in": "r²SCAN+U (U = 1 eV on Cr)", "starting_structure": "a calculated one from the Materials Project"}, "ground_state": {"method": "r²SCAN+U", "program": "dft", "energy_above_hull_meV_per_atom": 0, "magnetic_order": "antiferromagnetic"}, "notes_on_the_results": {"notes": ["The remaining notes are on the crystal's structure and ground state.", "Learned potentials relaxed some other structures of this formula and put them higher, and DFT didn't calculate them, so one may still be lower."]}, "run_times": {"this_property": ["HSE06 single point (32 atoms, 2×2×2 k-mesh, spin-polarised): 16 s on 16 vCPUs (AMD EPYC).", "HSE06 DFPT permittivity and Born charges with their ground state (32 atoms, 2×2×2 k-mesh, further k-points of its own for the field's response, spin-polarised): 1.7 min on 32 vCPUs (AMD EPYC).", "Together these used 58 vCPU-minutes."]}}